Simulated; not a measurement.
{"formula": "InGa3O6", "space_group": "Cm", "property": "infrared spectrum", "method": {"name": "r²SCAN, from the harmonic vibrations at Γ and the Born charges", "program": "dft", "known_error": "In our tests of r²SCAN on 200 measured infrared and Raman lines of 41 crystals, half of the frequencies were within 1.6% and nine in ten within 7%, soft ones worst, but no intensity was compared with a measurement."}, "notes": ["By symmetry, the optical modes are 18A′ + 9A″, seen in both Raman and infrared spectra.", "Only a few kinds of bond are examined in naming a mode's motion, so it may also stretch others.", "The lines are at their harmonic, transverse frequencies. Stability away from Γ wasn't calculated. Intensities are areas, averaged over directions and for a mole of the formula as it's written. A relative one has the largest as 100. Brackets give the direction of the field that is absorbed. Only the main shares of the kinetic energy are given.", "The remaining notes are on the crystal's structure and ground state.", "The gap of an oxide of Zn, Cd, In or tetravalent Sn in r²SCAN is often half the real one."], "caution": "The crystal's structure or ground state is in some doubt; see the notes after the results.", "structure": {"cell": {"a": 11.506, "b": 3.174, "c": 6.763, "beta": 109.02}, "sites": [["In", "2a", 0, 0, 0], ["Ga", "2a", 0.2506, 0, 0.656], ["Ga", "2a", 0.4943, 0, 0.5226], ["Ga", "2a", 0.7876, 0, 0.2452], ["O", "2a", 0.3602, 0, 0.9164], ["O", "2a", 0.3065, 0, 0.4133], ["O", "2a", 0.6669, 0, 0.5822], ["O", "2a", 0.6329, 0, 0.074], ["O", "2a", 0.9572, 0, 0.291], ["O", "2a", 0.9924, 0, 0.6826]], "relaxed_in": "r²SCAN", "starting_structure": "a calculated one from the Alexandria database"}, "values": {"infrared_active_lines": 27, "strongest_line_cm-1": 525, "its_intensity_km_per_mol": 849, "total_intensity_km_per_mol": 6311, "highest_polar_longitudinal_frequency_cm-1": 811, "lines": [{"frequency_cm-1": 94, "symmetry": "A′ (⊥ b)", "relative_intensity": 20, "raman_active": true, "kinetic_energy": "Ga 50%, O 44%"}, {"frequency_cm-1": 102, "symmetry": "A″ (∥ b)", "relative_intensity": 2, "raman_active": true, "kinetic_energy": "In 55%, Ga 34%"}, {"frequency_cm-1": 125, "symmetry": "A″ (∥ b)", "relative_intensity": 6, "raman_active": true, "kinetic_energy": "Ga 75%, O 21%"}, {"frequency_cm-1": 137, "symmetry": "A′ (⊥ b)", "relative_intensity": 3, "raman_active": true, "kinetic_energy": "Ga 40%, O 34%, In 26%"}, {"frequency_cm-1": 146, "symmetry": "A″ (∥ b)", "relative_intensity": 0, "raman_active": true, "kinetic_energy": "Ga 88%"}, {"frequency_cm-1": 146, "symmetry": "A′ (⊥ b)", "relative_intensity": 12, "raman_active": true, "kinetic_energy": "Ga 70%, O 17%"}, {"frequency_cm-1": 202, "symmetry": "A′ (⊥ b)", "relative_intensity": 36, "raman_active": true, "kinetic_energy": "O 51%, Ga 38%"}, {"frequency_cm-1": 220, "symmetry": "A′ (⊥ b)", "relative_intensity": 3, "raman_active": true, "kinetic_energy": "Ga 42%, O 42%, In 16%"}, {"frequency_cm-1": 235, "symmetry": "A′ (⊥ b)", "relative_intensity": 9, "raman_active": true, "kinetic_energy": "O 36%, In 33%, Ga 31%"}, {"frequency_cm-1": 246, "symmetry": "A″ (∥ b)", "relative_intensity": 49, "raman_active": true, "kinetic_energy": "O 82%, Ga 17%"}, {"frequency_cm-1": 267, "symmetry": "A′ (⊥ b)", "relative_intensity": 5, "raman_active": true, "kinetic_energy": "O 59%, Ga 39%"}, {"frequency_cm-1": 309, "symmetry": "A′ (⊥ b)", "relative_intensity": 12, "raman_active": true, "kinetic_energy": "O 48%, Ga 30%, In 22%"}, {"frequency_cm-1": 332, "symmetry": "A′ (⊥ b)", "relative_intensity": 37, "raman_active": true, "kinetic_energy": "Ga 65%, O 24%"}, {"frequency_cm-1": 349, "symmetry": "A″ (∥ b)", "relative_intensity": 13, "raman_active": true, "kinetic_energy": "O 96%"}, {"frequency_cm-1": 375, "symmetry": "A′ (⊥ b)", "relative_intensity": 46, "raman_active": true, "kinetic_energy": "O 69%, Ga 30%"}, {"frequency_cm-1": 397, "symmetry": "A″ (∥ b)", "relative_intensity": 79, "raman_active": true, "kinetic_energy": "O 88%"}, {"frequency_cm-1": 429, "symmetry": "A′ (⊥ b)", "relative_intensity": 7, "raman_active": true, "kinetic_energy": "O 96%"}, {"frequency_cm-1": 469, "symmetry": "A′ (⊥ b)", "relative_intensity": 71, "raman_active": true, "kinetic_energy": "O 82%, Ga 17%", "motion": "stretches Ga–O"}, {"frequency_cm-1": 496, "symmetry": "A″ (∥ b)", "relative_intensity": 67, "raman_active": true, "kinetic_energy": "O 87%", "motion": "stretches Ga–O"}, {"frequency_cm-1": 525, "symmetry": "A′ (⊥ b)", "relative_intensity": 100, "raman_active": true, "kinetic_energy": "O 88%", "motion": "stretches Ga–O"}, {"frequency_cm-1": 565, "symmetry": "A″ (∥ b)", "relative_intensity": 14, "raman_active": true, "kinetic_energy": "O 93%", "motion": "stretches Ga–O"}, {"frequency_cm-1": 619, "symmetry": "A′ (⊥ b)", "relative_intensity": 21, "raman_active": true, "kinetic_energy": "O 93%", "motion": "stretches Ga–O"}, {"frequency_cm-1": 644, "symmetry": "A′ (⊥ b)", "relative_intensity": 0, "raman_active": true, "kinetic_energy": "O 93%", "motion": "stretches Ga–O"}, {"frequency_cm-1": 685, "symmetry": "A″ (∥ b)", "relative_intensity": 32, "raman_active": true, "kinetic_energy": "O 87%", "motion": "stretches Ga–O"}, {"frequency_cm-1": 690, "symmetry": "A′ (⊥ b)", "relative_intensity": 64, "raman_active": true, "kinetic_energy": "O 94%", "motion": "stretches Ga–O"}, {"frequency_cm-1": 711, "symmetry": "A′ (⊥ b)", "relative_intensity": 16, "raman_active": true, "kinetic_energy": "O 94%", "motion": "stretches Ga–O"}, {"frequency_cm-1": 769, "symmetry": "A′ (⊥ b)", "relative_intensity": 21, "raman_active": true, "kinetic_energy": "O 91%", "motion": "stretches Ga–O"}]}, "ground_state": {"method": "r²SCAN", "program": "dft", "energy_above_hull_meV_per_atom": 96, "magnetic_order": "none"}, "notes_on_the_results": {"notes": ["The Born charges, as means over directions and each element's atoms, are 3.35 for In, 3.02 for Ga and −2.07 for O. A line's dipole needn't follow from the mean Born charges, since their principal values run from −2.74 to −1.28 for O.", "The remaining notes are on the crystal's structure and ground state.", "The crystal's relaxation moved far from the starting structure."]}, "run_times": {"this_property": ["r²SCAN DFPT Γ-point phonons, permittivity and Born charges with their ground state (10 atoms, 135 k-points, further k-points of its own for the field's response): 41 s on 16 vCPUs (AMD EPYC)."]}}